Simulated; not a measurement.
{"formula": "InTa2S4", "space_group": "Imm2", "property": "electric field gradients and quadrupole couplings", "method": {"name": "r²SCAN", "program": "dft", "known_error": "In our tests on 74 crystals, 83 quadrupole couplings of various elements lay typically 10% from the measured ones, and within 25% four times in five, though small ones can be far off."}, "notes": ["The gradients are for atoms at rest. Vzz is the tensor's principal value of largest size. A coupling is the size of eQVzz/h, for the isotope's tabulated quadrupole moment Q (Stone, IAEA, INDC(NDS)-0833, 2021). A site's number counts its element's sites in the structure's order.", "Spin–orbit coupling is left out, which can move the gradients at and beside In and Ta. In our tests it moved some heavy elements' by next to nothing, and Bi's in Bi₂Se₃ by over half."], "caution": "Some of these results are doubtful; see the notes after them.", "values": {"sites": {"In": {"Vzz_1e21_V_per_m2": 3.13, "asymmetry": 0.01, "Vzz_axis": "along c", "isotope": "115In", "quadrupole_coupling_size_MHz": 58.5, "highest_NQR_line_MHz": 9.75}, "Ta": {"Vzz_1e21_V_per_m2": -9.21, "asymmetry": 0.02, "isotope": "181Ta", "quadrupole_coupling_size_MHz": 706, "highest_NQR_line_MHz": 151}, "S1": {"Vzz_1e21_V_per_m2": -1.67, "asymmetry": 0.8, "isotope": "33S", "quadrupole_coupling_size_MHz": 2.81, "highest_NQR_line_MHz": 1.54}, "S2": {"Vzz_1e21_V_per_m2": -1.4, "asymmetry": 0.14, "isotope": "33S", "quadrupole_coupling_size_MHz": 2.36, "highest_NQR_line_MHz": 1.18}}}, "structure": {"cell": {"a": 3.349, "b": 15.985, "c": 5.794}, "sites": [["In", "2a", 0, 0, 0], ["Ta", "4d", 0, 0.2505, 0.0315], ["S", "4d", 0, 0.153, 0.698], ["S", "4d", 0, 0.3464, 0.6982]], "relaxed_in": "r²SCAN", "starting_structure": "a calculated one from the Materials Project"}, "ground_state": {"method": "r²SCAN", "program": "dft", "energy_above_hull_meV_per_atom": 1, "magnetic_order": "none"}, "notes_on_the_results": {"notes": ["By Löwdin's projections, In's p orbital along the axis of Vzz holds 0.29 electrons, and the two across it 0.39 each on average. These counts move charge from anions to cations, so they compare only between sites with like neighbours, and to about 0.03 electron. In our tests an imbalance of under 0.2 electron followed the gradient poorly.", "At Ta, S1 and S2, a coarser mesh of k-points may change the gradient by up to a quarter, or by 0.04 × 10²¹ V/m² where it is small."]}, "run_times": {"this_property": ["r²SCAN single point with electric field gradients, 2 runs (7 atoms): 11 s (1,280 k-points) and 22 s (3,072 k-points) on 16 vCPUs (AMD EPYC).", "r²SCAN single point (7 atoms, 768 k-points): 42 s on 4 vCPUs (AMD EPYC).", "Together these used 12 vCPU-minutes."]}}